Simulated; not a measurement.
{"formula": "YbPd5Al2", "space_group": "I4/mmm", "property": "magnetic ground state among collinear orders", "method": {"name": "r²SCAN", "program": "dft", "known_error": "On compounds of Ce, Yb and the actinides in our tests, it told rightly whether a magnet has a net moment or is an antiferromagnet in 29 of 41, and gave moments to 30 of 43 that have no magnetic order. Its competing phases and elements may have used any of our builds. Put on one zero, their energies agreed within 0.13 meV per atom in nine of ten, but about one magnetic run in fifty ended in another state."}, "notes": ["The moments are spins alone, and a site's is that within a sphere whose radius is about 0.4 of its atom's shortest bond.", "The values with spin–orbit coupling rest on a further run, with no atom moved and the spins started along c. All the others leave it out.", "r²SCAN binds trivalent Yb too weakly, by about 0.6 eV for each Yb atom beyond its usual error, and divalent YbCl₂ by 0.4, in our tests against measurement. It also puts Yb's filled 4f levels too high, which narrows the gap of a compound of divalent Yb or closes it.", "r²SCAN can give a metal moments that are too large, or that the real one lacks, and can choose the wrong order."], "caution": "Some of these results are doubtful; see the notes after them.", "structure": {"cell": {"a": 4.108, "c": 14.805}, "sites": [["Yb", "2a", 0, 0, 0], ["Pd", "2b", 0, 0, 0.5], ["Pd", "8g", 0, 0.5, 0.145], ["Al", "4e", 0, 0, 0.2528]], "relaxed_in": "r²SCAN", "starting_structure": "a guess, made by putting other elements into another crystal's structure, and relaxing or resizing it with learned potentials"}, "values": {"magnetic_order": "antiferromagnetic", "kind_of_order_is_decided_in_this_method": false, "net_moment_μB_per_formula_unit": 0.0, "site_moments_μB": {"Yb": [0.51, -0.51]}, "with_spin_orbit": {"sizes_of_spin_moments_μB": {"Yb": 0.38}}, "without_it_on_the_same_k_points": {"sizes_of_spin_moments_μB": {"Yb": 0.49}}, "list_of_orders": [{"order": "the ground state's order (spins opposed in none of the Yb–Yb pairs at 4.11 Å and all at 7.95 Å)", "energy_meV_per_magnetic_atom": -0.8}, {"order": "spins opposed in half of the Yb–Yb pairs at 4.11 Å and half at 7.95 Å", "energy_meV_per_magnetic_atom": -0.3}, {"order": "parallel spins", "energy_meV_per_magnetic_atom": 0}, {"order": "spins opposed in all of the Yb–Yb pairs at 4.11 Å and half at 7.95 Å", "energy_meV_per_magnetic_atom": 0.4}]}, "ground_state": {"method": "r²SCAN", "program": "dft", "energy_above_hull_meV_per_atom": 0}, "notes_on_the_results": {"notes": ["By their coarse meshes of k-points, the list's energies can be several meV off.", "The magnetic order is undecided, since the lowest states are too close to rank with confidence. One of them has a net moment of 0.5 μB per formula unit, and the values are for another. Spins are parallel out to 5.81 Å, and opposed in all of the Yb–Yb pairs at 7.95 Å and in none at 8.22 Å. The spins form alternating (001) layers, 7.4 Å apart.", "This is the lowest state found from five collinear starts. The list's distances and energies, per Yb, are from rougher runs with fewer k-points, on the structure relaxed from parallel spins. With the full k-points, and relaxed only where that promised a gain, this state lies 0.3 meV per Yb below parallel spins. Relaxing this order promised next to no gain, so its structure is the one to which the parallel start relaxed. The list leaves out the state without moments, which lies at +108."]}}